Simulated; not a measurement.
{"formula": "Ti3Mn3GeSi2", "space_group": "P-62m", "property": "magnetic ordering temperature, exchange couplings and magnons", "method": {"name": "r²SCAN linear response, with a classical Monte Carlo", "program": "The DFT code and UppASD 6.0.2"}, "notes": ["The spins are turned slightly, with all the electrons free to relax, and the energy is mapped on E = −Σ J e·e over pairs of unit vectors, so a positive J favours parallel spins.", "The model leaves out anisotropy, which can hold a collinear order against a small gain.", "The Curie–Weiss temperature is much rougher than an ordering temperature, and can have the wrong sign where couplings compete.", "A coupling's neighbours are the number of such pairs that an atom of its first site has, on average.", "The remaining notes are on the crystal's structure and ground state.", "r²SCAN can give a metal moments that are too large, or that the real one lacks, and can choose the wrong order.", "r²SCAN's large moments on Mn made several metals' volumes over 5% too large in our tests."], "caution": "Some of these results are doubtful; see the notes after them.", "values": {"curie_temperature_K": null, "mean_field_temperature_K": null, "curie_weiss_temperature_K": 502, "model_keeps_the_order": false, "magnon_bandwidth_meV": null, "mean_spins_with_what_they_induce_μB": {"Mn": 2.54}, "chief_couplings": [{"pair": "Mn–Mn", "distance_Å": 2.93, "neighbours": 2, "J_meV": -35.0}, {"pair": "Mn–Mn", "distance_Å": 3.57, "neighbours": 2, "J_meV": 83.1}, {"pair": "Mn–Mn", "distance_Å": 4.61, "neighbours": 4, "J_meV": -13.5}, {"pair": "Mn–Mn", "distance_Å": 5.56, "neighbours": 8, "J_meV": 7.6}, {"pair": "Mn–Mn", "distance_Å": 6.54, "neighbours": 2, "J_meV": -7.1}, {"pair": "Mn–Mn", "distance_Å": 6.54, "neighbours": 4, "J_meV": 1.2}, {"pair": "Mn–Mn", "distance_Å": 7.45, "neighbours": 4, "J_meV": -3.2}, {"pair": "Mn–Mn", "distance_Å": 7.45, "neighbours": 8, "J_meV": 3.1}]}, "structure": {"cell": {"a": 6.541, "c": 3.567}, "sites": [["Ti", "3f", 0.416, 0, 0], ["Mn", "3g", 0.7417, 0, 0.5], ["Ge", "1a", 0, 0, 0], ["Si", "2d", "1/3", "2/3", 0.5]], "relaxed_in": "r²SCAN", "starting_structure": "a calculated one from the Open Quantum Materials Database"}, "ground_state": {"method": "r²SCAN", "program": "dft", "energy_above_hull_meV_per_atom": 26, "magnetic_order": "ferrimagnetic"}, "notes_on_the_results": {"notes": ["In this calculation it is a metal. The moment on Ti (0.63 μB) counts as induced, and not as a spin. Induced moments are by Hirshfeld's partitioning.", "All of one atom's couplings add up to: Mn +130 meV. The model fades them out between 12 and 24 Å, and each sum is of the faded ones, though the chief couplings are given whole.", "Cooled in UppASD, the model ends in a spiral or canted state, 62 meV per spin below this order. That gain is 48.9% of the cooled state's energy. In that state the Mn–Mn pairs at 2.93 Å that are parallel in this order have a mean cosine of −0.50, and the Mn–Mn pairs at 4.61 Å that are parallel in this order have a mean cosine of −0.50.", "In a classical Monte Carlo (UppASD) the cooled state orders at 428 K, against 982 K in mean field. Since that state isn't the collinear order that was calculated, neither of its temperatures is given as a value. Couplings from small turns may not hold so far from the calculated order, so they suggest only that turning some spins would lower it.", "The response is on a k-mesh of 896 points, with a smearing of 0.1 eV.", "A metal's distant couplings converge slowly. In our test on 142 metals of up to 16 atoms, by the force theorem, a k-mesh 1.5 times as fine, with the couplings faded out by 36 Å, changed the mean-field temperature by a median 1%. It changed those stiffnesses and magnon speeds that we would give as values by a median 3%, and one in ten by over 14%, and it reversed the order's stability against small turns in 9 of the metals."]}, "run_times": {"this_property": ["r²SCAN single point (9 atoms, 128 k-points, spin-polarised, light settings): 9 s on 4 vCPUs (AMD EPYC).", "r²SCAN single point with exchange couplings (9 atoms, 896 k-points, spin-polarised): 17 min on 16 vCPUs (Intel Xeon).", "UppASD, classical Heisenberg Monte Carlo temperature scan with the model's ground state (3 spins and 1,977 couplings per cell, supercells of some thousands of spins): 5.8 min on 4 vCPUs (AMD EPYC).", "Together these used 5.1 vCPU-hours."]}}